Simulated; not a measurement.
{"formula": "BaSi7P10", "space_group": "P1", "property": "point defect", "of": {"defect": "K on Ba's site"}, "method": {"name": "r²SCAN supercell at one k-point, searched from several starting structures in PBEsol, corrected for its size, and set against HSE06's band edges", "program": "VASP 6.6.1, with our DFT code for the band edges and the permittivity, and pydefect 0.10.1 for the correction", "known_error": "Twenty-four acceptors' levels were 0.26 eV from measured ones on average, and mostly too deep, and localised holes were up to 0.8 eV too deep; formation energies were 0.5 eV off for Schottky and Frenkel pairs, nearly all in halides, and a like calculation of neutral oxygen vacancies was 0.8 eV off."}, "notes": ["Charges from +1 to −1 were calculated, in a supercell of 54 atoms whose images lie 9.6 Å apart. There, at one mean-value k-point, away from Γ, VASP relaxed nine defect structures with PBEsol, and then, with r²SCAN, the best at each charge that the defect held. A relaxation stops, often at its first step in the second functional, once it is predicted to gain under 4 meV more in the first or 8 meV in the second, and that gain is counted. One that runs out of steps may have up to 50 meV left. The size correction (after Kumagai and Oba) uses a static permittivity of 13.2 to 14.4 by axis.", "Only the nearest neighbours are listed, so longer bonds may be left out."], "caution": "Some of these results are doubtful; see the notes after them.", "values": {"host_band_gap_eV": 1.38, "stable_charges": [0, -1], "further_charges_may_be_stable": true, "transition_levels": [{"charges": "0/-1", "above_valence_band_eV": 0.36, "below_conduction_band_eV": 1.02, "kind": "hole localised at the defect"}], "formation_energy_with_fermi_level_at_valence_band_top_eV": {"0": 0.85, "-1": 1.22}, "formation_energy_with_fermi_level_in_mid_gap_eV": 0.53, "growth_for_these_energies": {"favours_the_defect": "most", "chemical_potentials_from_elements_at_0_K_eV": {"K": -1.82, "Ba": -3.79}, "in_equilibrium_with": ["solid SiP from the Materials Project", "solid SiP₂ from the Materials Project", "solid KSi₂P₃"]}, "unpaired_electrons": {"0": 1, "-1": 0}}, "structure": {"cell": {"a": 6.218, "b": 8.157, "c": 8.203, "alpha": 106.8, "beta": 98.75, "gamma": 105.32}, "sites": [["Ba", "1a", -0.002, 0.0011, 0.0004], ["Si", "1a", 0.0407, 0.825, 0.4482], ["Si", "1a", 0.2354, 0.586, 0.0878], ["Si", "1a", 0.4145, 0.2986, 0.7394], ["Si", "1a", 0.4861, 0.6427, 0.5236], ["Si", "1a", 0.5692, 0.0114, 0.3634], ["Si", "1a", 0.6651, 0.3833, 0.1722], ["Si", "1a", 0.9463, 0.4645, 0.6196], ["P", "1a", 0.1008, 0.3566, 0.8182], ["P", "1a", 0.2087, 0.7265, 0.6459], ["P", "1a", 0.2784, 0.092, 0.4575], ["P", "1a", 0.3527, 0.4327, 0.2535], ["P", "1a", 0.4493, 0.8453, 0.0837], ["P", "1a", 0.5436, 0.1678, 0.9136], ["P", "1a", 0.6659, 0.554, 0.7262], ["P", "1a", 0.7554, 0.9069, 0.5576], ["P", "1a", 0.8352, 0.255, 0.3486], ["P", "1a", 0.9178, 0.6393, 0.1659]], "relaxed_in": "r²SCAN", "starting_structure": "a calculated one from the Open Quantum Materials Database"}, "ground_state": {"method": "r²SCAN", "program": "our DFT code", "energy_above_hull_meV_per_atom": 0, "magnetic_order": "none"}, "notes_on_the_results": {"notes": ["Aligned by the mean electrostatic potential, HSE06's valence-band top lies 0.29 eV below r²SCAN's, and its conduction-band bottom 0.09 eV above r²SCAN's, whose gap is 1.00 eV with the supercell's settings. Unless it is said below, a deep level stays put while those edges move, so its depth changes by that edge's shift.", "At the level (0/−1) the hole is localised on a single P (one with 1 Ba, 1 K and 2 Si neighbours). Its energy is taken from the orbital that it empties, in the distorted cell with that orbital filled, since r²SCAN would spread it out, and moves with the valence-band top from r²SCAN to HSE06. In our tests holes that spread this far over their neighbours came out 0.2 to 0.3 eV too deep in a cell of the usual size. It isn't known whether the defect can turn positive, since no starting structure put a second hole into the first one's distortion.", "At a charge of −1, it has 12 P at 3.44 to 3.74 Å and 1 Si at 4.19 Å, where Ba had 12 P at 3.43 to 3.76 Å and 1 Si at 4.21 Å. At a charge of 0 the defect has the localised hole. 48% of its orbital is on one P, with 18% in all on two more P nearby. The first P's 2 bonds to Si, of 2.19 Å, lengthen by 0.05 Å, its bond to Ba, of 3.50 Å, lengthens by 0.01 Å, and its bond to K, of 3.58 Å, lengthens by 0.32 Å. The P moves 0.23 Å relative to those neighbours.", "The following capture's numbers are only for information, and aren't settled, since the carrier is loosely trapped, and in GaN such a one's emission came out 0.8 eV too low. At a charge of 0 the defect can capture an electron from the conduction-band bottom, which frees 1.02 eV. The atoms then move, by 2.3 amu^½ Å in mass-weighted distance, and give 0.21 eV to phonons, so the emission peaks at 0.81 eV. Of that relaxation, 0.04 eV is the correction for the cell's size, mostly for the ions' polarisation beyond it. The motion and its forces are only those within the cell. By the forces that set off that motion, the phonons' mean energy is 38 meV, and so the Huang–Rhys factor is 5.5. That makes the band 0.21 eV wide at half its height in the cold, and 0.26 eV at 300 K. The two states' parabolas cross 0.79 eV up, which is the classical barrier to capture without light. Any error in HSE06's gap passes into these energies.", "With the Fermi level less than 0.16 eV below the conduction-band bottom its energy is below zero, so it would form until it had pushed the Fermi level back.", "The remaining notes are on the crystal's structure and ground state.", "At its size, the gap in r²SCAN is typically 20 to 40% too narrow, by our tests, and can be under half the real one."]}, "run_times": {"this_property": ["Our DFT code, r²SCAN single point (18 atoms, 36 k-points): 16 s on 4 vCPUs (AMD EPYC).", "Our DFT code, HSE06 single point with band energies (18 atoms, 45 k-points, bands at 5 k-points): 11 min on 32 vCPUs (AMD EPYC).", "Our DFT code, r²SCAN single point with band energies (18 atoms, 60 k-points, bands at 4 k-points): 9 s on 16 vCPUs (AMD EPYC).", "Our DFT code, r²SCAN DFPT Γ-point phonons, permittivity and Born charges with their ground state (18 atoms, 80 k-points, further k-points of its own for the field's response): 3.5 min on 16 vCPUs (AMD EPYC).", "pydefect, finite-size charge corrections, 13 runs: 2 to 3 s each on 4 vCPUs, summing to 31 s.", "Its runs, timed or not, include those on the perfect crystal, and any on an element, but not those behind its hull of competing phases."]}}